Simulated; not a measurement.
{"formula": "C2H5Cd2N5O8S2", "space_group": "P-1", "property": "spin–orbit splittings at the band edges", "method": {"name": "r²SCAN with spin–orbit coupling", "program": "dft", "known_error": "In our tests on 11 semiconductors with no atom heavier than tellurium, r²SCAN's split-off energies were typically 5% under the measured ones (in Carrier and Wei, arXiv:cond-mat/0403409), while its gaps are usually too narrow, and its spin splittings have had only one test against measurement (Sakano et al., arXiv:1205.3005)."}, "notes": ["The bands, and so the gap, were made self-consistent with spin–orbit coupling, with no atom moved.", "The crystal has an inversion, which with time reversal keeps every level twofold, so no band's spins are split.", "Coordinates of k are in the reciprocal axes of the conventional cell.", "The remaining notes are on the crystal's structure and ground state.", "The gap in r²SCAN+rVV10 is typically 20 to 30% too narrow, by our tests."], "structure": {"cell": {"a": 6.623, "b": 9.181, "c": 9.653, "alpha": 65.75, "beta": 72.8, "gamma": 70.84}, "sites": [["Cd", "2i", 0.1301, 0.2143, 0.3972], ["Cd", "2i", 0.3258, 0.3976, 0.6612], ["C", "2i", 0.2448, 0.0946, 0.9769], ["C", "2i", 0.2434, 0.3044, 0.0245], ["O", "2i", 0.0153, 0.7595, 0.3551], ["O", "2i", 0.046, 0.5006, 0.3319], ["O", "2i", 0.1957, 0.963, 0.5727], ["O", "2i", 0.2386, 0.6772, 0.6358], ["O", "2i", 0.2694, 0.6828, 0.1431], ["O", "2i", 0.3426, 0.5372, 0.4009], ["O", "2i", 0.4863, 0.8226, 0.4169], ["O", "2i", 0.4909, 0.2312, 0.3188], ["N", "2i", 0.1864, 0.0629, 0.1297], ["N", "2i", 0.1834, 0.1978, 0.1618], ["N", "2i", 0.26, 0.9936, 0.9049], ["N", "2i", 0.258, 0.4568, 0.9972], ["N", "2i", 0.2825, 0.2462, 0.9075], ["H", "2i", 0.1155, 0.9719, 0.2114], ["H", "2i", 0.263, 0.8741, 0.9707], ["H", "2i", 0.2389, 0.4933, 0.0866], ["H", "2i", 0.3338, 0.0206, 0.7924], ["H", "2i", 0.3594, 0.5086, 0.9011], ["S", "2i", 0.1687, 0.6239, 0.3055], ["S", "2i", 0.3619, 0.8079, 0.5757]], "relaxed_in": "r²SCAN+rVV10", "starting_structure": "a measured one from the Crystallography Open Database"}, "values": {"r²SCAN_gap_without_the_coupling_eV": 3.19, "r²SCAN_gap_with_the_coupling_eV": 3.2, "valence_top_at": "zone-boundary point k = (0.5, 0, 0.5)", "conduction_bottom_at": "Γ", "valence_spin_splitting_meV": 0, "valence_spin_splitting_coefficient_α_eV_Å": 0, "conduction_spin_splitting_meV": 0, "conduction_spin_splitting_coefficient_α_eV_Å": 0}, "ground_state": {"method": "r²SCAN+rVV10", "program": "dft", "energy_above_hull_meV_per_atom": 81, "magnetic_order": "none"}, "notes_on_the_results": {"notes": ["Without the coupling, neither edge is a threefold level that lies clear of the other bands, so no split-off energy is given."]}, "run_times": {"this_property": ["r²SCAN single point, 2 runs (48 atoms): 13 s (24 k-points) and 24 s (80 k-points) on 16 vCPUs (AMD EPYC).", "r²SCAN single point with band energies, 2 runs (48 atoms, 24 k-points): 15 s (bands at 22 k-points) and 33 s (bands at 91 k-points) on 16 vCPUs (AMD EPYC).", "r²SCAN+SOC single point with band energies (48 atoms, 24 k-points, with a search for the band edges over many further k-points): 39 s on 16 vCPUs (AMD EPYC).", "Together these used 33 vCPU-minutes."]}}